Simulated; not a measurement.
{"formula": "K5PaSe5", "space_group": "C2/m", "property": "spin–orbit splittings at the band edges", "method": {"name": "r²SCAN with spin–orbit coupling", "program": "dft", "known_error": "In our tests on 11 semiconductors with no atom heavier than tellurium, r²SCAN's split-off energies were typically 5% under the measured ones (in Carrier and Wei, arXiv:cond-mat/0403409), while its gaps are usually too narrow, and its spin splittings have had only one test against measurement (Sakano et al., arXiv:1205.3005)."}, "notes": ["The bands, and so the gap, were made self-consistent with spin–orbit coupling, with no atom moved.", "The crystal has an inversion, which with time reversal keeps every level twofold, so no band's spins are split.", "Coordinates of k are in the reciprocal axes of the conventional cell.", "The remaining notes are on the crystal's structure and ground state.", "Few compounds of Pa have been made, so a missing competing phase is likelier than usual.", "The gap in r²SCAN+rVV10 is typically 20 to 30% too narrow, by our tests.", "With spin–orbit coupling a gap in r²SCAN+rVV10 is usually too narrow, so it needn't be nearer the real one than the gap without."], "values": {"r²SCAN_gap_without_the_coupling_eV": 1.8, "r²SCAN_gap_with_the_coupling_eV": 1.58, "valence_top_at": "near k = (0.03, 0.53, 0)", "conduction_bottom_at": "zone-boundary point k = (0.5, 0.5, −0.5)", "valence_spin_splitting_meV": 0, "valence_spin_splitting_coefficient_α_eV_Å": 0, "conduction_spin_splitting_meV": 0, "conduction_spin_splitting_coefficient_α_eV_Å": 0}, "structure": {"cell": {"a": 14.913, "b": 6.094, "c": 8.846, "beta": 109.1}, "sites": [["K", "2a", 0, 0, 0], ["K", "4i", 0.3033, 0, 0.1825], ["K", "4i", 0.3242, 0, 0.6534], ["Pa", "2c", 0, 0, 0.5], ["Se", "2d", 0, 0.5, 0.5], ["Se", "4i", 0.1346, 0, 0.3513], ["Se", "4i", 0.1423, 0, 0.796]], "relaxed_in": "r²SCAN+rVV10", "starting_structure": "a calculated one from the Alexandria database"}, "ground_state": {"method": "r²SCAN+rVV10", "program": "dft", "energy_above_hull_meV_per_atom": 45, "magnetic_order": "none"}, "notes_on_the_results": {"notes": ["Without the coupling, neither edge is a threefold level that lies clear of the other bands, so no split-off energy is given."]}, "run_times": {"this_property": ["r²SCAN single point, 2 runs (11 atoms): 6 s (30 k-points) and 13 s (120 k-points) on 4 vCPUs (AMD EPYC).", "r²SCAN single point with band energies (11 atoms, 30 k-points, bands at 74 k-points): 6 s on 16 vCPUs (AMD EPYC).", "r²SCAN single point with band energies, 2 runs (11 atoms, 30 k-points): 8 s (bands at 15 k-points) and 11 s (bands at 44 k-points) on 4 vCPUs (AMD EPYC).", "r²SCAN+SOC single point with band energies (11 atoms, 30 k-points, with a search for the band edges over many further k-points): 9 s on 16 vCPUs (AMD EPYC).", "Together these used 6.5 vCPU-minutes."]}}